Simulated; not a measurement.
{"formula": "CoCl2", "space_group": "R-3m", "property": "the electronic and static permittivities, Born charges and optical vibrations at Γ", "method": {"name": "the dielectric response, starting from the crystal as relaxed in revPBE", "program": "our DFT code", "run_in": "revPBE", "as_run": ["Our DFT code calculated the response to a field and the vibrations at Γ by perturbation theory in revPBE, for the relaxed crystal, in its magnetic order."], "by_quantity": ["birefringence: revPBE, of the electrons alone, at long wavelengths; in size", "refractive index: revPBE, of the electrons alone, at long wavelengths"], "in_general": "Perturbation theory gives the electronic permittivity and, except in most magnets, the Born charges. Where it can't take the ground state's functional, another stands in. Harmonic vibrations give the ions' part. Against measurements, r²SCAN's electronic permittivity was typically 5% off (HSE06's 2%), at worst 31% high or 66% low, and the top frequency 3%. Across 120 crystals, r²SCAN's static permittivity was typically 4% off below 20, and 21% above. Our DFT code gives the electrons' response and force constants. A repeat uses VASP. Our own scripts take slopes where runs give only forces or Berry phases, impose symmetry and sum rules, find the modes, and apply Gonze and Lee's formulas.", "caveats": ["In our tests r²SCAN's ε∞ was 7% above measurement in GaAs, but 29% in Cu₂O, whose band edge has d states."]}, "notes": ["Our DFT code calculated the response to a field and the vibrations at Γ by perturbation theory in revPBE, for the relaxed crystal, in its magnetic order."], "caution": "Some of these results are doubtful; see the notes after them.", "structure": {"cell": {"a": 3.612, "c": 23.604}, "sites": [["Co", "3a", 0, 0, 0], ["Cl", "6c", 0, 0, 0.2772]], "relaxed_in": "revPBE", "starting_structure": "a measured one from the Crystallography Open Database"}, "values": {"electronic_permittivity": 3.75, "static_permittivity": 5.6, "refractive_index": 1.936, "birefringence": 0.726, "lowest_optical_vibration_at_Γ_in_cm⁻¹": 141, "highest_vibration_at_Γ_without_the_longitudinal_shift_in_cm⁻¹": 227, "highest_vibration_at_Γ_with_the_longitudinal_shift_in_cm⁻¹": 238}, "notes_on_the_results": {"notes": ["Electronic permittivity ε∞, with the ions held: 4.61 in the plane of a and b and 2.02 along c, with a mean of 3.75. Well below the gap and above the vibrations, the mean gives a refractive index of 1.936, and the birefringence is 0.726, with the lower index for a field along c. In revPBE, whose gaps are usually too narrow, the least direct gap is only 0.59 eV, so the index and the figures that follow from it may be too large. In our tests r²SCAN's ε∞ was 7% above measurement in GaAs, but 29% in Cu₂O, whose band edge has d states.", "Born charges in e, as means over directions: Co +1.83 (principal values +0.76, +2.36 and +2.36), Cl −0.91 (principal values −1.18, −1.18 and −0.38).", "Static permittivity, with the ions free and the cell held: 7.26 in the plane of a and b and 2.22 along c, with a mean of 5.58. Of the 1.83 that the ions add to the mean, 1.77 comes from the vibration at 190 cm⁻¹ (kinetic energy 55% Co and 45% Cl). The polar vibrations' mean frequency, weighted by what each adds and taken over inverse squares, is 191 cm⁻¹.", "Optical vibrations at Γ, without the longitudinal shift, in cm⁻¹: 141 (×2), 190* (×2), 225*, 227. Those marked * are infrared-active. The lowest one's kinetic energy is 100% Cl, and the highest one's 100% Cl. With the field that a long polar wave brings, the highest frequency in any direction is 238 cm⁻¹, and that vibration's kinetic energy is 55% Co and 45% Cl."], "on_the_method": {"caveats": ["In revPBE, whose gaps are usually too narrow, the least direct gap is only 0.59 eV, so the index and the figures that follow from it may be too large.", "Its layers, chains or molecules are all but unbound in this functional, so its volume probably depends on where the relaxation stopped."]}}, "run_times": {"this_calculation": ["Our DFT code, revPBE DFPT Γ-point phonons, permittivity and Born charges with their ground state (3 atoms, 400 k-points, 400-point k-mesh for the field's response in a reduced basis, 768-point k-mesh for the sum of the electric susceptibility, spin-polarised): 2.2 min on 16 vCPUs (Intel Xeon)."]}}